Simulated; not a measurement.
{"formula": "V6WRe", "space_group": "P4/mmm", "property": "Bader charges", "method": {"name": "r²SCAN, with Bader's analysis of the density", "program": "our DFT code", "known_error": "In our tests on over 100 crystals, our DFT code's and VASP's mean charges of an element differed by 0.01 e in the median, and by about 0.3 e at most, in perchlorates, where our DFT code's match a calculation with all the electrons."}, "notes": ["Sites are numbered by element in the order of the structure's list, and are given only where an element's atoms differ by 0.05 e or more.", "A Bader charge is not an oxidation state: in a salt it's usually smaller, and in an alloy it also counts how the atoms share the space.", "Our own script averages the atoms' charges, and gives any maximum of the density on a bond between two like atoms of a non-metal or metalloid to those atoms.", "Electrons between the atoms, as in an electride, count as an atom's unless the density has a maximum there.", "The values leave out spin–orbit coupling."], "caution": "The crystal's structure or ground state is in some doubt; see the notes after the results.", "values": {"mean_charges_e": {"V": 0.57, "W": -1.45, "Re": -1.95}, "charges_of_unlike_sites_e": {"V1": 0.53, "V2": 0.5, "V3": 0.59}, "mean_basin_volumes_Å3": {"V": 11.0, "W": 21.2, "Re": 22.1}}, "structure": {"cell": {"a": 4.262, "c": 6.027}, "sites": [["V", "1a", 0, 0, 0], ["V", "1d", 0.5, 0.5, 0.5], ["V", "4i", 0, 0.5, 0.2472], ["W", "1b", 0, 0, 0.5], ["Re", "1c", 0.5, 0.5, 0]], "relaxed_in": "r²SCAN", "starting_structure": "a calculated one from the Open Quantum Materials Database"}, "ground_state": {"method": "r²SCAN", "program": "our DFT code", "energy_above_hull_meV_per_atom": 9, "magnetic_order": "antiferromagnetic"}, "notes_on_the_results": {"notes": ["The remaining notes are on the crystal's structure and ground state.", "Only some starts reach its moments, and DFT often gives such a metal moments that the real one lacks, so this one's may not be real."]}, "run_times": {"this_property": ["Our DFT code, r²SCAN single point with Bader charges (16 atoms, 384 k-points, spin-polarised): 40 s on 16 vCPUs (Intel Xeon)."]}}